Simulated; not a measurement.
{"formula": "BiNiO3", "space_group": "P2_1/m", "property": "surface energy and band edges", "of": {"face": "(1 2 1)", "termination": "3 O, with O at 0.15 Å beneath it as cut"}, "method": {"name": "r²SCAN+U (U = 2.4 eV on Ni) on a slab, with HSE06 for the band edges that are marked so", "program": "dft", "known_error": "Magnets with a gap are untested, and on ten faces of other crystals ionisation energies were on average 0.8 eV too low in r²SCAN and 0.4 eV off in HSE06, and up to 1.7 and 1.1 too low. No slab in those tests had a U."}, "notes": ["The slab was started in the crystal's magnetic order, and no other was tried at the face.", "The moments are sizes, for each element's outermost atoms, however deep those lie. Each is within a sphere whose radius is about 0.4 of its atom's shortest bond, so a change in that bond at the face changes the value by that alone.", "With a U, the d or f electrons at a face may have several states, and no other was sought.", "The slab is bare and stoichiometric. A learned potential (PET-OMat) chose its cut and starting positions, from which r²SCAN+U relaxed it, with its middle held. A reconstruction may have been missed.", "The remaining notes are on the crystal's structure and ground state.", "In our tests on oxides of divalent Mn or Ni, the gap in r²SCAN with a U was mostly too narrow, by up to 1.8 eV.", "r²SCAN+U can choose the wrong magnetic order, or give one to a crystal that really has none."], "values": {"surface_energy_J_per_m2": 0.82, "ionisation_energy_eV": 6.28, "electron_affinity_eV": 5.47, "ionisation_energy_hse06_eV": 6.72, "electron_affinity_hse06_eV": 5.23, "gap_at_face_eV": 0.81, "tensile_surface_stress_averaged_over_directions_N_per_m": 1.0, "outer_atoms_move_out_from_slab_middle_A": {"O": {"least": -0.23, "greatest": -0.01}}, "moment_within_spheres_of_topmost_atoms_μB": {"Ni": 1.62}, "their_moment_within_spheres_in_the_crystal_μB": {"Ni": 1.65}}, "structure": {"cell": {"a": 5.318, "b": 7.748, "c": 5.621, "beta": 90.49}, "sites": [["Bi", "2e", 0.0173, 0.25, 0.449], ["Bi", "2e", 0.4704, 0.25, 0.9333], ["Ni", "2a", 0, 0, 0], ["Ni", "2d", 0.5, 0, 0.5], ["O", "2e", 0.6121, 0.25, 0.5728], ["O", "2e", 0.8515, 0.25, 0.0304], ["O", "4f", 0.199, 0.0685, 0.7061], ["O", "4f", 0.3207, 0.0668, 0.1816]], "relaxed_in": "r²SCAN+U (U = 2.4 eV on Ni)", "starting_structure": "a calculated one from the Materials Project", "slab": {"atoms": 120, "thickness_A": 16.4, "surface_cell": {"a": 7.77, "b": 10.93, "gamma": 92.2}}}, "ground_state": {"method": "r²SCAN+U", "program": "dft", "energy_above_hull_meV_per_atom": 33, "magnetic_order": "antiferromagnetic"}, "notes_on_the_results": {"notes": ["The cut breaks 9.4 Ni–O (2.05 to 2.10 Å) and 7.1 Bi–O (2.23 to 2.51 Å) bonds per nm², besides 7.1 Bi–O (2.77 to 2.86 Å) contacts, for the two new faces together.", "The values leave out spin–orbit coupling, which takes the crystal's gap from 0.81 to 0.81 eV, and can move both band edges."]}, "run_times": {"this_property": ["The learned potential PET-OMat, first guess at the structure, which DFT may not use (20 atoms): 11 s on 4 vCPUs (AMD EPYC).", "The learned potential PET-OMat, screening and relaxations of candidate slabs, 6 runs: from 96 s (at most 96 atoms, 1 face) to 5.5 min (at most 96 atoms, 13 faces) on 16 vCPUs (AMD EPYC), summing to 20 min.", "r²SCAN+U single point, 27 runs (spin-polarised): from 14 s (20 atoms, 120 k-points) to 28 min (100 atoms, 60 k-points, cell with vacuum) on 16 vCPUs, summing to 2.2 h.", "r²SCAN+U relaxation in a fixed cell, 7 runs (spin-polarised, cell with vacuum): from 66 s (40 atoms, 20 k-points, 7 steps) to 12 min (60 atoms, 49 k-points, 7 steps) on 16 vCPUs, summing to 39 min.", "r²SCAN+U single point with band energies, 5 runs (spin-polarised): from 10 s (20 atoms, 45 k-points, bands at 1 k-point) to 12 min (60 atoms, 110 k-points, bands at 38 k-points, cell with vacuum) on 16 vCPUs, summing to 28 min.", "HSE06 single point with band energies (20 atoms, 45 k-points, bands at 7 k-points, spin-polarised): 69 s on 16 vCPUs (AMD EPYC).", "HSE06 single point, 3 runs (spin-polarised, cell with vacuum): from 8.9 min (60 atoms, 6 k-points) to 15 min (80 atoms, 6 k-points) on 16 vCPUs, summing to 34 min.", "Together these used 67 vCPU-hours.", "These runs were for 6 cuts of its faces together."]}}